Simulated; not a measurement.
{"formula": "AgTi2S4", "space_group": "Fd-3m", "property": "optical response and colour of a metal", "method": {"name": "r²SCAN", "program": "dft", "known_error": "In our tests on 21 metals, its reflectance near 633 nm missed the measured one by 4 percentage points in the median, but by 19 to 28 in copper, TiN and AuAl₂, and in an earlier test by 38 in VN."}, "notes": ["The spectrum is that of independent particles, without local fields or spin–orbit coupling. The free electrons' damping isn't calculated, but taken as 0.1 eV. The transitions between bands are smeared by 0.1 eV, and their lifetimes, which would smooth peaks and dips, are left out.", "A reflectance is a flat surface's at normal incidence, and the colour is that of its mirror reflection in daylight. They and ε are means over polarisations. The film is free-standing and has that mean ε, and the sunlight is AM1.5G. The sphere is far smaller than the wavelength, and a value for a range is a mean over photon energy.", "These are the figures of the magnetic order that is given, and can change much with that order. The plasma energy and colour can be far off if the moments are false.", "The lowest plasmon is taken as the first energy at which ε₁ rises through zero with an ε₂ under 2, or under 5 if that zero is sharp. The strongest peak of energy loss can lie far higher. Over 8 eV ε₁ often grazes zero, so the plasmon can be many eV wide, and another zero could have counted. Its energy hasn't been tested against measurement.", "The remaining notes are on the crystal's structure and ground state.", "Without a U, r²SCAN can turn an insulating sulfide or selenide with moments into a metal, as r²SCAN did GaV₄S₈ in our tests, though most such metals had no gap in HSE06 either."], "caution": "The crystal's structure or ground state is in some doubt; see the notes after the results.", "structure": {"origin_choice": 2, "cell": {"a": 10.309}, "sites": [["Ag", "8a", 0.125, 0.125, 0.125], ["Ti", "16d", 0.5, 0.5, 0.5], ["S", "32e", 0.2615, 0.2615, 0.2615]], "relaxed_in": "r²SCAN", "starting_structure": "a calculated one, made by putting other elements into a structure from the Materials Project or the Crystallography Open Database and relaxing it with the learned potential PET-OMat"}, "values": {"unscreened_plasma_energy_of_free_electrons_eV": 1.82, "lowest_plasmon_eV": 18.88, "interband_onset_eV": null, "reflectance_percent": {"450 nm": 40, "550 nm": 33, "633 nm": 32, "650 nm": 32}, "permittivity_at_633_nm": {"ε1": 9.2, "ε2": 7.1}, "interband_ε2": {"0.5 eV": 11, "0.75 eV": 11, "1 eV": 6.5, "1.25 eV": 4.8, "1.5 eV": 6.3, "2 eV": 7.5, "3 eV": 7.4, "5 eV": 9.5}, "colour_CIELAB": {"L*": 65, "a*": 3, "b*": -6, "C*": 7}, "sunlight_absorbed_by_an_opaque_piece_percent": 67, "daylight_through_a_10_nm_film_percent": 44, "absorption_of_a_small_sphere_in_water_um2_per_um3": {"400 to 700 nm": 14, "700 to 1350 nm": 5.6}, "mean_interband_ε2_from_800_to_2500_nm": 7.7}, "ground_state": {"method": "r²SCAN", "program": "dft", "energy_above_hull_meV_per_atom": 23, "magnetic_order": "ferromagnetic"}, "notes_on_the_results": {"notes": ["The mean ε₁ first rises through zero at 0.52 eV, but with an ε₂ of 13 that is too damped to count as a plasmon. The lowest zero that is sharp, or has little loss, is the plasmon at 18.88 eV.", "Up to 8 eV, the mean ε₂ of the transitions between bands has local peaks of 12 at 2.7 eV and 10 at 5.1 eV. It is already over 1 at 0.3 eV, the lowest energy that is looked at, so no onset is given. A clear window, in which it stays under 1 just above the plasmon, is looked for only where the plasmon lies under 5 eV.", "Between 0.5 and 5 eV, a small sphere of it in water absorbs with its most prominent peak at 3.04 eV, where its cross-section for each volume is 28 μm² per μm³ and ε is 2.2 + 6.8i. By 5 eV that cross-section has risen further, to 38. The sphere's plasmon needs ε₁ near −3.5 and a small ε₂.", "The remaining notes are on the crystal's structure and ground state.", "DFT often gives a metal weak moments that the real one lacks, so this one's may not be real."]}, "run_times": {"this_property": ["r²SCAN single point with independent-particle optics (14 atoms, 8×8×8 k-mesh, 168 bands, k·p interpolation between the k-points, spin-polarised): 46 s on 16 vCPUs (AMD EPYC)."]}}